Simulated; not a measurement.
{"material": "GaAs/Hg₀.₃₁₂₅Mg₀.₆₈₇₅S on GaAs(110)", "family": "junctions between semiconductors of different families", "design": {"substrate": "GaAs", "face": "110", "first": "GaAs", "second": "Hg0.3125Mg0.6875S"}, "junction": "GaAs/Hg₀.₃₁₂₅Mg₀.₆₈₇₅S on GaAs(110)", "substrate": "GaAs", "face": "110", "method": "VASP. Each layer is strained to the substrate's lattice and relaxed in r²SCAN+rVV10. Its band edges are HSE06's, plus the shift that spin–orbit coupling gives the valence edge in r²SCAN. A superlattice of the two, relaxed in r²SCAN, lines them up. An alloy's conduction edge is the centre of its lowest unfolded valley. Its valence edge comes from the centre of its cell's three top levels, split again by the standard three-band formula, with its parents' calculated splitting under this strain and the cell's own strength of spin–orbit coupling.", "check_against_measurements": {"summary": "Against 14 measured junctions between families, the barrier for holes missed by 0.38 eV on average and by up to 0.75. Ten have germanium or its tin alloy as one side, six of them from one laboratory, and all ten steps came out too large in size. Only two join a III–V to a II–VI, and both came out about 0.2 eV too small. The other two, with silicon and copper chloride, came out 0.6 eV too small, and silicon-rich layers were left out of these rules after that was seen. Ten were measured on (001), where the offset depends on the interface's make-up, and all were calculated on (110). Barriers for electrons missed by 0.34 on average, their changes were no better than predicting none, and the gaps weren't scored.", "properties": {"barrier for holes": {"bar": "missed, with values 0.38 eV off on average against a bar of 0.34, though its error in a change is 0.17 where predicting no change has 0.49", "least_change_taken_as_resolved": "0.65 eV"}}, "failed": {"barrier for electrons": "an error in a change of 0.34 eV, against a bar of 0.17 and 0.33 for predicting no change"}}, "limits": "The atoms are at rest and the interfaces abrupt. Each layer is taken as coherent and uniform, whether or not it could be grown so. This method's gaps are mostly too small, by up to about 0.3 eV in cubic III–V compounds, 0.5 in cubic II–VI ones and 0.9 in ZnO, so it can close a narrow gap that is really open. Real interfaces between families mix and dope each other, which is left out. Against the centre of the top levels in cells of 256 atoms, in r²SCAN without spin–orbit coupling, an alloy's valence edge was mostly within 0.04 eV, but up to 0.12 too low in alloys of very unlike anions, whose highest, partly localised level lay up to 0.18 above it. The small cell also mixes the valleys, so the conduction edge can lie 0.3 eV above the cell's lowest level, and is then uncertain by about 0.1.", "definition": "A barrier is the step in energy that a carrier meets in passing from the first layer into the second, as the mean of the superlattice's two interfaces. For electrons it is the second layer's conduction edge less the first's, and for holes the first layer's valence edge less the second's.", "barriers_eV": {"HSE06": {"electrons": -0.309, "holes": 1.503}, "HSE06 with spin–orbit coupling": {"electrons": -0.309, "holes": 1.595}}, "alignment_as_calculated": "of type II, with electrons in the second layer and holes in the first, whose edges lie 1.00 eV apart, though its smaller barrier is near enough to zero for the method's error to change the type", "first_layer": {"material": "GaAs", "cell": "four atoms", "unstrained_a_by_Vegards_law_A": 5.651, "mean_strain_in_plane_percent": 0.0, "strain_along_growth_axis_percent": -0.0, "mean_tensile_stress_in_plane_GPa": -0.0, "mean_bond_lengths_A": {"Ga–As": 2.447}, "band_gap_eV": {"HSE06": 1.412, "HSE06 with spin–orbit coupling": 1.304}, "HSE06_valleys_above_conduction_edge_eV": {"Γ": [-0.0], "L": [0.35, 0.35, 0.35, 0.35], "Δ": [0.62, 0.62, 0.62], "X": [0.65, 0.65, 0.65]}, "r2SCAN_splitting_of_top_two_valence_bands_eV": 0.0, "structure_before_relaxing": {"cell_A": [[3.996, 0.0, 0.0], [0.0, 5.651, 0.0], [0.0, 0.0, 3.996]], "symbols": ["Ga", "As", "Ga", "As"], "positions_A": [[0.0, 0.0, 0.999], [0.0, 1.413, 2.997], [1.998, 2.826, 2.997], [1.998, 4.238, 0.999]]}, "structure_after_relaxing": {"cell_A": [[3.996, 0.0, 0.0], [0.0, 5.651, 0.0], [0.0, 0.0, 3.996]], "symbols": ["Ga", "As", "Ga", "As"], "positions_A": [[0.0, 0.0, 0.999], [0.0, 1.413, 2.997], [1.998, 2.826, 2.997], [1.998, 4.238, 0.999]]}}, "second_layer": {"material": "Hg0.3125Mg0.6875S", "cell": "one special quasirandom structure of 32 atoms", "unstrained_a_by_Vegards_law_A": 5.729, "mean_strain_in_plane_percent": -1.36, "strain_along_growth_axis_percent": 1.33, "mean_tensile_stress_in_plane_GPa": -1.1, "mean_bond_lengths_A": {"Hg–S": 2.547, "Mg–S": 2.437}, "band_gap_eV": {"HSE06": 2.607, "HSE06 with spin–orbit coupling": 2.59}, "HSE06_valleys_above_conduction_edge_eV": {"Γ": [0.0], "L": [1.93, 1.54, 1.29, 1.32], "X": [1.7, 1.69, 1.65], "Δ": [1.84, 1.84, 1.76]}, "splitting_of_top_two_valence_bands_from_its_parents_under_this_strain_eV": 0.061, "small_cells_own_highest_level_above_the_valence_edge_eV": 0.04, "structure_before_relaxing": {"cell_A": [[7.992, 0.0, 0.0], [0.0, 11.302, 0.0], [0.0, 0.0, 8.169]], "symbols": ["Hg", "S", "Mg", "S", "Hg", "S", "Hg", "S", "Mg", "S", "Hg", "S", "Mg", "S", "Mg", "S", "Hg", "S", "Mg", "S", "Mg", "S", "Mg", "S", "Mg", "S", "Mg", "S", "Mg", "S", "Mg", "S"], "positions_A": [[0.0, 0.0, 1.021], [0.0, 1.413, 3.063], [1.998, 2.826, 3.063], [1.998, 4.238, 1.021], [0.0, 0.0, 5.106], [0.0, 1.413, 7.148], [1.998, 2.826, 7.148], [1.998, 4.238, 5.106], [0.0, 5.651, 1.021], [0.0, 7.064, 3.063], [1.998, 8.476, 3.063], [1.998, 9.889, 1.021], [0.0, 5.651, 5.106], [0.0, 7.064, 7.148], [1.998, 8.476, 7.148], [1.998, 9.889, 5.106], [3.996, 0.0, 1.021], [3.996, 1.413, 3.063], [5.994, 2.826, 3.063], [5.994, 4.238, 1.021], [3.996, 0.0, 5.106], [3.996, 1.413, 7.148], [5.994, 2.826, 7.148], [5.994, 4.238, 5.106], [3.996, 5.651, 1.021], [3.996, 7.064, 3.063], [5.994, 8.476, 3.063], [5.994, 9.889, 1.021], [3.996, 5.651, 5.106], [3.996, 7.064, 7.148], [5.994, 8.476, 7.148], [5.994, 9.889, 5.106]]}, "structure_after_relaxing": {"cell_A": [[7.992, 0.0, 0.0], [0.0, 11.302, 0.0], [0.0, 0.0, 8.21]], "symbols": ["Hg", "S", "Mg", "S", "Hg", "S", "Hg", "S", "Mg", "S", "Hg", "S", "Mg", "S", "Mg", "S", "Hg", "S", "Mg", "S", "Mg", "S", "Mg", "S", "Mg", "S", "Mg", "S", "Mg", "S", "Mg", "S"], "positions_A": [[-0.028, 0.017, 1.023], [-0.012, 1.507, 3.082], [2.0, 2.855, 3.079], [2.004, 4.306, 1.112], [-0.052, -0.029, 5.12], [-0.053, 1.483, 7.172], [2.021, 2.96, 7.157], [2.017, 4.339, 5.018], [-0.014, 5.668, 1.022], [-0.093, 6.979, 3.081], [2.013, 8.412, 3.117], [1.996, 9.786, 0.971], [-0.005, 5.675, 5.132], [-0.013, 7.018, 7.18], [1.997, 8.394, 7.183], [2.058, 9.852, 5.222], [3.988, 0.07, 1.044], [4.004, 1.474, 3.165], [5.991, 2.904, 3.08], [5.997, 4.229, 1.022], [3.995, 0.022, 5.13], [4.07, 1.432, 7.11], [5.992, 2.908, 7.184], [6.015, 4.237, 5.137], [4.023, 5.661, 1.012], [4.103, 6.955, 3.07], [5.991, 8.471, 3.083], [5.97, 9.739, 1.025], [4.05, 5.674, 5.133], [4.003, 7.007, 7.181], [5.989, 8.443, 7.183], [5.882, 9.78, 5.134]]}}, "superlattice_before_relaxing": {"cell_A": [[7.992, 0.0, 0.0], [0.0, 11.302, 0.0], [0.0, 0.0, 32.404]], "symbols": ["Ga", "As", "Ga", "As", "Ga", "As", "Ga", "As", "Ga", "As", "Ga", "As", "Ga", "As", "Ga", "As", "Ga", "As", "Ga", "As", "Ga", "As", "Ga", "As", "Ga", "As", "Ga", "As", "Ga", "As", "Ga", "As", "Ga", "As", "Ga", "As", "Ga", "As", "Ga", "As", "Ga", "As", "Ga", "As", "Ga", "As", "Ga", "As", "Ga", "As", "Ga", "As", "Ga", "As", "Ga", "As", "Ga", "As", "Ga", "As", "Ga", "As", "Ga", "As", "Hg", "S", "Mg", "S", "Hg", "S", "Hg", "S", "Mg", "S", "Hg", "S", "Mg", "S", "Mg", "S", "Hg", "S", "Mg", "S", "Mg", "S", "Mg", "S", "Mg", "S", "Mg", "S", "Mg", "S", "Mg", "S", "Hg", "S", "Mg", "S", "Hg", "S", "Hg", "S", "Mg", "S", "Hg", "S", "Mg", "S", "Mg", "S", "Hg", "S", "Mg", "S", "Mg", "S", "Mg", "S", "Mg", "S", "Mg", "S", "Mg", "S", "Mg", "S"], "positions_A": [[0.0, 0.0, 0.999], [0.0, 1.413, 2.997], [1.998, 2.826, 2.997], [1.998, 4.238, 0.999], [0.0, 0.0, 4.995], [0.0, 1.413, 6.993], [1.998, 2.826, 6.993], [1.998, 4.238, 4.995], [0.0, 0.0, 8.991], [0.0, 1.413, 10.989], [1.998, 2.826, 10.989], [1.998, 4.238, 8.991], [0.0, 0.0, 12.987], [0.0, 1.413, 14.984], [1.998, 2.826, 14.984], [1.998, 4.238, 12.987], [0.0, 5.651, 0.999], [0.0, 7.064, 2.997], [1.998, 8.476, 2.997], [1.998, 9.889, 0.999], [0.0, 5.651, 4.995], [0.0, 7.064, 6.993], [1.998, 8.476, 6.993], [1.998, 9.889, 4.995], [0.0, 5.651, 8.991], [0.0, 7.064, 10.989], [1.998, 8.476, 10.989], [1.998, 9.889, 8.991], [0.0, 5.651, 12.987], [0.0, 7.064, 14.984], [1.998, 8.476, 14.984], [1.998, 9.889, 12.987], [3.996, 0.0, 0.999], [3.996, 1.413, 2.997], [5.994, 2.826, 2.997], [5.994, 4.238, 0.999], [3.996, 0.0, 4.995], [3.996, 1.413, 6.993], [5.994, 2.826, 6.993], [5.994, 4.238, 4.995], [3.996, 0.0, 8.991], [3.996, 1.413, 10.989], [5.994, 2.826, 10.989], [5.994, 4.238, 8.991], [3.996, 0.0, 12.987], [3.996, 1.413, 14.984], [5.994, 2.826, 14.984], [5.994, 4.238, 12.987], [3.996, 5.651, 0.999], [3.996, 7.064, 2.997], [5.994, 8.476, 2.997], [5.994, 9.889, 0.999], [3.996, 5.651, 4.995], [3.996, 7.064, 6.993], [5.994, 8.476, 6.993], [5.994, 9.889, 4.995], [3.996, 5.651, 8.991], [3.996, 7.064, 10.989], [5.994, 8.476, 10.989], [5.994, 9.889, 8.991], [3.996, 5.651, 12.987], [3.996, 7.064, 14.984], [5.994, 8.476, 14.984], [5.994, 9.889, 12.987], [7.963, 0.017, 17.007], [7.979, 1.507, 19.066], [2.0, 2.855, 19.062], [2.004, 4.306, 17.096], [7.94, 11.273, 21.103], [7.939, 1.483, 23.155], [2.021, 2.96, 23.141], [2.017, 4.339, 21.002], [7.978, 5.668, 17.006], [7.899, 6.979, 19.064], [2.013, 8.412, 19.1], [1.996, 9.786, 16.954], [7.987, 5.675, 21.115], [7.979, 7.018, 23.163], [1.997, 8.394, 23.166], [2.058, 9.852, 21.205], [3.988, 0.07, 17.028], [4.004, 1.474, 19.148], [5.991, 2.904, 19.064], [5.997, 4.229, 17.005], [3.995, 0.022, 21.113], [4.07, 1.432, 23.093], [5.992, 2.908, 23.168], [6.015, 4.237, 21.121], [4.023, 5.661, 16.995], [4.103, 6.955, 19.054], [5.991, 8.471, 19.067], [5.97, 9.739, 17.009], [4.05, 5.674, 21.116], [4.003, 7.007, 23.164], [5.989, 8.443, 23.166], [5.882, 9.78, 21.117], [7.963, 0.017, 25.217], [7.979, 1.507, 27.276], [2.0, 2.855, 27.273], [2.004, 4.306, 25.306], [7.94, 11.273, 29.313], [7.939, 1.483, 31.365], [2.021, 2.96, 31.351], [2.017, 4.339, 29.212], [7.978, 5.668, 25.216], [7.899, 6.979, 27.274], [2.013, 8.412, 27.311], [1.996, 9.786, 25.164], [7.987, 5.675, 29.325], [7.979, 7.018, 31.373], [1.997, 8.394, 31.376], [2.058, 9.852, 29.416], [3.988, 0.07, 25.238], [4.004, 1.474, 27.359], [5.991, 2.904, 27.274], [5.997, 4.229, 25.215], [3.995, 0.022, 29.323], [4.07, 1.432, 31.304], [5.992, 2.908, 31.378], [6.015, 4.237, 29.331], [4.023, 5.661, 25.205], [4.103, 6.955, 27.264], [5.991, 8.471, 27.277], [5.97, 9.739, 25.219], [4.05, 5.674, 29.326], [4.003, 7.007, 31.375], [5.989, 8.443, 31.376], [5.882, 9.78, 29.327]]}, "superlattice_after_relaxing": {"cell_A": [[7.992, 0.0, 0.0], [0.0, 11.302, 0.0], [0.0, 0.0, 32.404]], "symbols": ["Ga", "As", "Ga", "As", "Ga", "As", "Ga", "As", "Ga", "As", "Ga", "As", "Ga", "As", "Ga", "As", "Ga", "As", "Ga", "As", "Ga", "As", "Ga", "As", "Ga", "As", "Ga", "As", "Ga", "As", "Ga", "As", "Ga", "As", "Ga", "As", "Ga", "As", "Ga", "As", "Ga", "As", "Ga", "As", "Ga", "As", "Ga", "As", "Ga", "As", "Ga", "As", "Ga", "As", "Ga", "As", "Ga", "As", "Ga", "As", "Ga", "As", "Ga", "As", "Hg", "S", "Mg", "S", "Hg", "S", "Hg", "S", "Mg", "S", "Hg", "S", "Mg", "S", "Mg", "S", "Hg", "S", "Mg", "S", "Mg", "S", "Mg", "S", "Mg", "S", "Mg", "S", "Mg", "S", "Mg", "S", "Hg", "S", "Mg", "S", "Hg", "S", "Hg", "S", "Mg", "S", "Hg", "S", "Mg", "S", "Mg", "S", "Hg", "S", "Mg", "S", "Mg", "S", "Mg", "S", "Mg", "S", "Mg", "S", "Mg", "S", "Mg", "S"], "positions_A": [[-0.003, 0.06, 1.041], [-0.007, 1.579, 2.967], [2.0, 2.971, 3.039], [2.003, 4.469, 1.121], [0.002, 0.174, 4.974], [0.002, 1.589, 6.972], [2.0, 3.0, 7.011], [2.0, 4.406, 5.016], [-0.0, 0.169, 8.959], [-0.0, 1.578, 10.953], [1.999, 2.99, 11.002], [1.999, 4.412, 9.008], [0.0, 0.148, 12.927], [0.001, 1.622, 14.863], [2.001, 2.987, 14.936], [1.999, 4.444, 12.981], [-0.056, 5.765, 1.038], [-0.005, 7.253, 2.979], [1.998, 8.673, 2.979], [1.996, 9.987, 0.945], [-0.001, 5.818, 4.971], [0.001, 7.232, 6.975], [1.999, 8.647, 6.995], [1.998, 10.058, 4.997], [-0.0, 5.826, 8.979], [0.001, 7.245, 10.974], [1.998, 8.656, 11.003], [1.998, 10.061, 8.995], [0.001, 5.862, 12.987], [0.002, 7.143, 15.043], [1.998, 8.526, 14.977], [1.997, 10.042, 13.032], [4.003, 0.053, 1.013], [4.005, 1.575, 2.945], [5.994, 3.012, 2.988], [5.989, 4.329, 0.944], [3.995, 0.173, 4.963], [3.996, 1.586, 6.968], [5.994, 2.998, 6.996], [5.993, 4.405, 4.996], [3.997, 0.169, 8.96], [3.997, 1.575, 10.962], [5.994, 2.993, 10.998], [5.994, 4.41, 8.998], [3.997, 0.145, 12.941], [3.998, 1.615, 14.884], [5.994, 2.984, 14.932], [5.994, 4.446, 12.979], [4.052, 5.773, 1.054], [4.004, 7.262, 2.988], [5.997, 8.68, 3.0], [5.999, 9.971, 0.949], [3.998, 5.821, 4.974], [3.996, 7.233, 6.977], [5.994, 8.646, 7.0], [5.996, 10.067, 5.008], [3.997, 5.827, 8.979], [3.997, 7.246, 10.971], [5.995, 8.656, 11.012], [5.995, 10.06, 9.001], [3.996, 5.863, 12.981], [3.995, 7.146, 15.033], [5.994, 8.525, 14.993], [5.996, 10.041, 13.045], [7.963, 0.054, 16.836], [7.987, 1.347, 19.092], [2.015, 2.663, 19.065], [2.002, 4.095, 17.015], [7.951, 11.117, 21.115], [7.936, 1.312, 23.182], [2.028, 2.781, 23.124], [2.001, 4.172, 20.986], [7.986, 5.525, 17.065], [7.903, 6.806, 19.119], [2.016, 8.256, 19.047], [2.001, 9.734, 16.976], [7.964, 5.488, 21.162], [7.983, 6.843, 23.191], [1.997, 8.231, 23.156], [2.056, 9.665, 21.191], [4.015, 0.087, 16.894], [3.999, 1.291, 19.204], [5.977, 2.683, 19.103], [5.993, 4.077, 17.019], [3.999, -0.185, 21.13], [4.07, 1.242, 23.104], [5.98, 2.724, 23.165], [5.995, 4.066, 21.129], [4.004, 5.524, 17.044], [4.104, 6.783, 19.103], [5.996, 8.301, 19.048], [5.988, 9.677, 17.032], [4.027, 5.49, 21.158], [3.997, 6.834, 23.191], [5.986, 8.254, 23.148], [5.899, 9.597, 21.109], [7.967, -0.143, 25.26], [7.983, 1.35, 27.315], [2.01, 2.693, 27.264], [2.003, 4.132, 25.296], [7.956, 11.148, 29.389], [7.971, 1.323, 31.471], [2.05, 2.937, 31.527], [2.001, 4.13, 29.221], [7.967, 5.481, 25.23], [7.896, 6.778, 27.303], [2.013, 8.212, 27.262], [2.002, 9.623, 25.151], [7.978, 5.457, 29.35], [7.982, 6.921, 31.363], [1.996, 8.339, 31.36], [2.054, 9.688, 29.35], [4.013, -0.11, 25.258], [4.0, 1.3, 27.38], [5.978, 2.719, 27.259], [5.987, 4.049, 25.211], [3.987, -0.157, 29.337], [4.034, 1.227, 31.368], [5.973, 2.699, 31.328], [5.993, 4.051, 29.314], [4.019, 5.485, 25.229], [4.109, 6.764, 27.302], [5.997, 8.28, 27.259], [5.987, 9.552, 25.206], [4.011, 5.462, 29.356], [3.998, 6.914, 31.378], [5.987, 8.361, 31.326], [5.896, 9.642, 29.265]]}, "run_times": ["r²SCAN+rVV10 relaxation of a strained layer in VASP, 2 runs (4 to 32 atoms): 31 to 3,501 s each on 16 vCPUs (AMD EPYC).", "r²SCAN and HSE06 levels of a strained layer in VASP, 2 runs (4 to 32 atoms): 118 to 1,045 s each on 16 vCPUs (AMD EPYC, Intel Xeon).", "r²SCAN levels of a strained layer, without and with spin–orbit coupling, in VASP, 2 runs (4 to 32 atoms): 30 to 719 s each on 16 vCPUs (AMD EPYC).", "r²SCAN relaxation of the superlattice in VASP (128 atoms): 3,516 s on 60 vCPUs (Intel Xeon)."]}